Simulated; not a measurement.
{"film": "TiSi", "face": "TiSi(210)", "precursor": "Ti(N(CH3)2)3Cp", "co_reactants": ["SiHCl3", "H2"], "abbreviations": {"CpH": "cyclopentadiene, C5H6", "Cp": "cyclopentadienyl, C5H5"}, "about": "A calculated cycle of thermal atomic layer deposition (ALD), in growth on one face of the film itself, so it says nothing of nucleation on another material. Its values are calculated, and use a measurement only where they say so. The precursor and the process may never have been tried, and volatility wasn't calculated. * marks an adsorbed species, (g) a gas and (s) a solid. Formulas show which atoms are joined, and no multiple bonds.", "caveat": "In rev-vdW-DF2's tests of this slab with Cl, CO and an adatom, a finer k-mesh than the energies' moved an energy of adsorption by up to 0.005 eV (0.3%), a wider cell (where the site was the same) by 0.006 eV (0.4%), and more held layers by 0.03 eV (1.6%), where the percentages are of those energies' mean size.", "series": ["Thermal ALD on TiSi(210) with SiHCl3 and then H2, in which the metal's precursor changes", "Thermal ALD on TiSi(210) from Ti(N(CH3)2)3Cp, in which the co-reactant changes", "Thermal ALD from Ti(N(CH3)2)3Cp and SiHCl3 and then H2, in which the film or its face changes"], "conditions": "Ti(N(CH3)2)3Cp at 10 Pa for 2 s, then SiHCl3 at 100 Pa for 10 s, then H2 at 100 Pa for 10 s, each followed by 5 s in vacuum.", "method": {"slab": "The slab was cut from the crystal at rev-vdW-DF2's lattice (a = 6.520, b = 3.632, c = 4.994 Å), and is 8.2 Å thick, with its lowest 56% of atoms held and Si outermost. In rev-vdW-DF2 it had the lowest surface energy of 38 endings of 9 low-index faces that aren't polar, each in its smallest cell, at chemical potentials midway between those of the film's equilibria with its two neighbouring solids.", "dft": "Plane-wave PAW DFT in our DFT code. Each adsorbed fragment and each step was calculated alone on a slab about 11 to 14 Å wide. Learned potentials proposed poses and paths, and rev-vdW-DF2 gave the structures and the adsorbates' harmonic vibrations. r²SCAN+rVV10, optB88-vdW and RPBE are single points on those. optB88-vdW is close kin to rev-vdW-DF2, so their agreement shows little. RPBE has no dispersion, and can leave a molecule unbound on those structures, which acts as a false barrier to its landing, so its kinetics means little for bulky precursors.", "network": "The steps were listed by rule: the loss of each ligand, the scissions of small fragments, chosen transfers of H and of ligands, and the ways to volatile products. A step outside that list may be faster. A metal complex or silane that any of our cycles doses is taken only in the pose in which it lands, even where a step makes it on the face. Some have a form that is lower by 0.2 to about 2 eV, so such a step can be far too slow. A larger ligand breaks down only by the one or two routes that a rough search with the learned potential PET-MAD found easiest, and takes H in one order. That choice matters: for one Ru precursor, adding other cycles' carbon fragments cut the growth 7 to 600 times, and the precursor's own deposition thousands of times.", "rates": "Harmonic transition-state theory, on the adsorbates' own modes less a saddle's lowest, with those under 50 cm⁻¹ raised to that, and ideal gases with their full entropy. There's no tunnelling, and equivalent paths count once. Diffusion and a molecule's landing in its adsorbed state are assumed to have no barrier. An atom joins or leaves a solid, with no barrier, as a bare adatom. On a flat face a lone one usually lies well above the solid, so the last ligand may leave more easily at a real step or island. A metal atom can also do so with one of the face's O, as at a kink, and in a further run with one halogen. Either can give etching, which may or may not be real. Where DFT's layers of a compound film's own elements, or of Al or Zn, gather into islands, atoms also pass straight between those and the solids, which can speed etching as well as growth, though a step's values are a lone adatom's. Other atoms first have to leave theirs.", "simulation": "Our own mean-field rate equations, with 15 sites a nm² and nothing fitted to measurements, ran from the clean face for up to 100 cycles. Residues can go on building up for thousands, so even a growth that isn't marked as still changing may later fall, or stop. By-products never return, one with a metal, Si or B but no C or H leaves no faster than its vapour pressure in that functional allows (where it isn't also a reactant, and the calculated solids and 100 Pa of O2 can make it up; RPBE's is often many powers of ten above the others', and can give false etching), and the face keeps its structure. In a cycle, residues stay on top and block the face, and a solid that their chemical potentials favour is only noted. The precursor was also run by itself, on the steps that all its cycles on this face share, and once more with its metal's carbides, nitrides, oxides and phosphides free to grow and one atomic layer of the film within reach. Any carbon of its own can also become graphite, with no barrier, in a third such run, and in no other. In those three its own O, and its N except on a nitride, are crowded as its other fragments are. No other solid has a surface of its own, so the model can miss the growth of an oxide that ends a real window. The cycles ended sooner only where they repeated exactly, or were very slow to integrate. Any others are marked as still changing if their deposit varied by over 5% plus 0.005 atoms a nm² in the last 30, unless they swing. A swing's mean can depend on the time steps. The metal and each calculated compound of the film's two elements can grow, with no barrier to nucleation or to mixing, though a bare metal atom reaches a compound only through its pure solid, and one atomic layer of the earlier film can react in each cycle, or in the whole of a reactant's run by itself. Many windows rest on that depth. Si or B that nothing takes up stays adsorbed, so its dose limits itself by assumption. Bare foreign adatoms that are under 1e-20 a site name no solid, unless the face also holds islands of them, or bare carbon chains.", "crowding": "A fragment's binding weakens as in DFT's layers of it, or of one with the same two or more atoms other than H, and steeply beyond the densest, which a small cell can make too sharp for a large ligand. Any other, and NH3, is raised by the layer's spreading pressure times its van der Waals footprint, and if it's volatile by at most its binding. Any attraction in DFT's layers is left out, unless single atoms gather into islands. A gas with a calculated vapour pressure counts as volatile above 1e-4 Pa, a sharp switch that can itself start or stop the growth. Only this cycle's own layers lend their curves, so another cycle on this face may crowd the same fragment differently. A molecule that may lie on top of the layer takes almost no room, so one that evaporates slowly can pile up past a layer. A metal complex's saddle is raised as its reactants are, and any other by the mean of its two sides. There are no hydrogen bonds between unlike species, so NH3 and H2O are hindered too much. In 5678 of our rev-vdW-DF2 calculations of a fragment or a saddle in a layer of another, made after this rule was chosen, the mean rise was 0.52 eV, and 0.80 eV by this rule, whose mean error was 0.50 eV (77% of the rises' mean size). 40% of those layers were of O, CO, Cl or F, and 75% on pure metals. A full layer can jam, since a step's products need their whole size in it, which can give a false lack of growth. Growth can be very sensitive to those sizes: making one residue 7% smaller cut one cycle's a hundredfold, and giving fragments that differ only in H their own sizes, in place of one, moved some onsets by over 200 K, in several functionals alike. The model also assumes that H crowds only H, that bare metal atoms crowd only each other, that a co-reactant's own O, N, halogen, Si, B, Al or Zn species crowd only each other (but for O beside a halide or oxide precursor), and that all the rest crowd each other. In DFT's layers those groups do crowd each other. The assumption stands in for a real layer's defects and for reactions on top of it, so the groups' amounts can add up to more than a real face holds. One further run has a single group. Where a layer was calculated in two cells, and its lone fragment binds more strongly in the wider one than in the narrower, that gain is left out, as is any smaller repulsion."}, "checks_against_measurements": ["This model missed our pass mark against published processes (70% of each outcome right, and temperatures within 50 K, better than guessing their median and 75% in order). So did an earlier version, whose cases guided its changes. It ran at its own doses, on flat faces, and is fitted to no case, but wasn't built blind to any. Growth counted, self-limited or not, at any temperature that the paper tried, unless one foreign solid stayed favoured. The figures are rev-vdW-DF2's. Its new cases are too few for a pass. Of 6 processes that grew the metal, it grew it in 3, but all of those are just old cases with one more dose. In 6 that grew an oxide or a nitride, it grew no metal, but nothing else either. For 7 precursors, its temperatures of decomposition were a mean 219 K from the published ones (42% of the absolute temperature; +162 K with its sign), or 120 K (23%; +40 K) if their carbon can become graphite, against 85 K for guessing their median. Many of the published ones are only upper bounds, and one is disputed. On the old cases, which are no test of the changes, it grew the metal in 19 of the 24 that did (RPBE in 4, and rev-vdW-DF2 in 2 if every adsorbate crowds every other), and wrongly in 3 of the 11 that didn't. It was off by 78 K (16%; +58 K) in 18 lowest reported temperatures of growth, against 47 K for guessing, and by 267 K (50%; +255 K) in 8 of decomposition, or 126 K (24%; +37 K) with graphite, against 86 K. Temperatures outside 50 to 650 °C count as those ends, and without graphite 9 of the 15 precursors didn't decompose below 650 °C. Most of the processes that grew the metal burn the ligands of Ru, Rh or Ir, and none confirms the model's growth from a chloride, or of a silicide or an aluminide.", "The model also missed our pass mark on published processes for Co, Cu, Ni, Pt, W and four nitrides, with no silicide or aluminide among them. They were listed beforehand, but the model was then changed after runs on closely related cycles, and a few weren't calculated. In rev-vdW-DF2 it grew the metal in 13 of 15 that did (7 if every adsorbate crowds every other, and 4 in RPBE), though two of those were only a Cu precursor's own decomposition. The count stayed at 13 until more of nitrogen's steps were added, which made it 14, but that came after these results had been seen, so the gain is no test. It grew the metal in just 2 of 12 more that had been set aside as poorer tests. It grew a conducting nitride in 2 of 10 that did, and only from 450 °C. Of 28 that gave an oxide, another nitride or nothing, it wrongly grew the conductor in 11 (4 with that crowding), and nothing in 14. With O₂ or O₃ as the only co-reactant, all 12 processes of Co, Cu, Ni and W really gave oxides, but it gave the metal in 7. It was off by a mean 122 K (23% of the absolute temperature; +89 K with its sign) in 11 lowest reported temperatures of growth, most of all on the nitrides, against 79 K for guessing their median. In 11 temperatures of decomposition, many only bounds and none on Cu or Ni, it was off by 264 K (51%; +264 K), or 135 K (26%; +84 K) with graphite, against 66 K. Those figures count as 650 °C the 2 that didn't grow below that, and the 7 that didn't decompose (1 with graphite).", "Against the tabulated enthalpies of 26 whole reactions of 12 precursors (halides, carbonyls and RuO₄), for each molecule of precursor, the mean absolute error was 1.57 eV (47% of the mean size) in rev-vdW-DF2, 1.59 (47%) in r²SCAN+rVV10, 1.94 (57%) in optB88-vdW and 1.76 (52%) in RPBE. Every one was too far uphill in every method, so the methods' spread doesn't show this error. VASP repeated three of them in all but RPBE, and was a further 0.05 to 0.36 eV uphill (2% to 13% of the error). In rev-vdW-DF2, 93 differences between them of over 0.3 eV (5.1 on average) were 15% off, and 95% had the right sign. So rev-vdW-DF2 missed our pass mark (0.5 eV and 15%). For 3 that burn two precursors' ligands, the mean absolute error was 5.53 eV (8.9% of the mean size) in rev-vdW-DF2, 4.46 (7.1%) in r²SCAN+rVV10, 5.67 (9.1%) in optB88-vdW and 4.88 (7.8%) in RPBE. So rev-vdW-DF2 missed our pass mark (the same).", "Against 15 barriers of small molecules on Ru, Rh, Ir and NiAl, derived from measurements (three are those of functionals that match molecular beams, one of them RPBE), the mean absolute error was 0.41 eV (46% of the mean size) in rev-vdW-DF2, 0.50 (55%) in r²SCAN+rVV10, 0.35 (39%) in optB88-vdW and 0.16 (18%) in RPBE. On average rev-vdW-DF2 put the 7 from the gas 0.56 eV (77%) too low, the 5 splittings on the surface 0.29 eV (31%) too low and the 3 recombinations 0.28 eV (22%) too high. In rev-vdW-DF2, 29 differences between them of over 0.2 eV (0.87 on average) were 58% off, and 86% had the right sign. So rev-vdW-DF2 missed our pass mark (0.2 eV and 25%, with differences under 50% off and 85% right in sign). RPBE met it. Trends between faces are barely tested. No measured case had a halogen, a precursor or a large ligand, or was on Mo or a silicide.", "Against 9 binding energies of H, O and small molecules on Ru, Rh and Ir, derived from measurements, the mean absolute error was 0.33 eV (29% of the mean size) in rev-vdW-DF2, 0.49 (43%) in r²SCAN+rVV10, 0.33 (29%) in optB88-vdW and 0.29 (25%) in RPBE. In rev-vdW-DF2, all of them were too strong. RPBE's error is mostly that of NH₃ and two alkanes, which it binds too weakly or not at all. In rev-vdW-DF2, 7 differences between them of over 0.2 eV (0.61 on average) were 25% off, and 100% had the right sign. So rev-vdW-DF2 missed our pass mark (0.2 eV and 25%, with differences under 50% off and 85% right in sign). Trends between faces are barely tested. No measured case had a halogen, a precursor or a large ligand, or was on Mo or a compound."], "this_network": {"fragments": 111, "steps": {"with a saddle": 159, "with an estimated top": 7, "dropped, since a fragment of theirs falls apart by itself": 1}, "layers": 20}, "how_steps_are_given": "Each functional's list is the reaction energy and the barrier (electronic, in eV), and log10 of the rate constant per second at 200, 300 and 400 °C. All are for the bare face, and count from reactants that lie apart, so crowding changes them. A rate is the constant times each reactant's coverage, and a landing's is for one site at its dose's pressure. The bonds and the prefactor are rev-vdW-DF2's, and the prefactor goes with the electronic barrier at 300 °C. The lists of fastest steps rank only scissions, chosen transfers and desorption, and not additions or most other reverse steps, which may be faster.", "cycle": {"simulation": "rev-vdW-DF2's at 400 °C", "outcome": "etching, with solid TiN favoured", "route": "A closed route for one unit of film, which doesn't run at any useful rate. It's pieced together from the commonest steps in any of that simulation's cycles, with a preference for taking up a co-reactant and for ordinary by-products. On balance this route takes up no H2.", "net": {"reaction": "Ti(N(CH3)2)3Cp(g) + 2 SiHCl3(g) → TiSi(s) + SiCl4(g) + 4 C2H4(g) + 3 HCN(g) + 2 H2(g) + 2 HCl(g)", "electronic energy, and free energy at 200, 300 and 400 °C with each gas at 1 bar, in eV": {"rev-vdW-DF2": [9.61, 2.35, 1.03, -0.28], "r²SCAN+rVV10": [10.47, 3.21, 1.9, 0.59], "optB88-vdW": [9.65, 2.39, 1.07, -0.23], "RPBE": [7.52, 0.26, -1.06, -2.37]}, "agreement": "The functionals disagree on the sign at 300 °C, where they differ by up to 2.96 eV, or 234% of its mean size.", "by_other_methods": {"about": "Enthalpy at 298 K, partly from measurement. The gases and the solid's free atoms are in each method, in Gaussians, with rev-vdW-DF2's vibrations. The atoms condense by their elements' measured enthalpies of sublimation (CRC Handbook, 2000), and a compound forms from its elements in rev-vdW-DF2. It has no spin–orbit coupling, whose lowering of a heavy atom would put deposition further downhill. No rate or simulation uses it. Against the tabulated enthalpies of 12 reductions of gaseous halides and oxides by H₂, the mean absolute error was 0.46 eV (20% of the mean size) in ωB97M-V, 0.55 (23%) in ωB97M(2) and 0.35 (15%) in CCSD(T). So ωB97M-V missed our pass mark (0.5 eV and 15%). On the 26 reactions by which the slabs' methods were checked, the mean absolute error was 0.72 eV (21% of the mean size) in ωB97M-V, 0.85 (25%) in ωB97M(2) and 0.32 (9.4%) in CCSD(T). On the 3 that burn ligands, the mean absolute error was 1.68 eV (2.7% of the mean size) in ωB97M-V, 1.68 (2.7%) in ωB97M(2) and 0.32 (2.1%) in CCSD(T) (on the 1 that gave a value). No scored case had Rh or Ir.", "enthalpy_at_25_°C_eV": {"CCSD(T)": 7.71, "ωB97M-V": 7.51, "ωB97M(2)": 7.83}}}, "doses": [{"dose": "Ti(N(CH3)2)3Cp", "sum": "4 TiSi(s) + Ti(N(CH3)2)3Cp(g) → Ti5Si4(s) + 3 HCN(g) + 10 H2(g) + 4 C2*", "steps": [{"step": "Ti(N(CH3)2)3Cp(g) → Ti(N(CH3)2)3(Cp)*", "rev-vdW-DF2": [-1.19, 0.0, 3.7, 3.7, 3.6], "r²SCAN+rVV10": [-1.27, 0.0, 3.7, 3.7, 3.6], "optB88-vdW": [-1.34, 0.0, 3.7, 3.7, 3.6], "RPBE": [0.47, 0.47, -8.3, -7.3, -6.5]}, {"step": "Ti(N(CH3)2)3(Cp)* → Ti(cyclo[CCHCHCHCH])(N(CH3)2)3* + H*", "rev-vdW-DF2": [-1.15, 0.47, 9.0, 9.6, 10.0], "r²SCAN+rVV10": [-1.1, 0.65, 7.0, 8.0, 8.6], "optB88-vdW": [-0.99, 0.58, 7.9, 8.7, 9.2], "RPBE": [-0.08, 1.29, 0.2, 2.3, 3.9], "bonds_at_the_saddle": "C–H 1.50 Å", "log10_prefactor": 13.7}, {"step": "Ti(cyclo[CCHCHCHCH])(N(CH3)2)3* → Ti(N(CH3)2)3* + cyclo[CCHCHCHCH]*", "rev-vdW-DF2": [-0.54, 0.95, 1.9, 3.7, 4.9], "r²SCAN+rVV10": [-0.56, 0.99, 1.5, 3.3, 4.6], "optB88-vdW": [-0.51, 0.95, 1.9, 3.7, 4.9], "RPBE": [-0.48, 0.86, 2.8, 4.4, 5.6], "bonds_at_the_saddle": "Ti–C 3.54 Å", "log10_prefactor": 12.0}, {"step": "Ti(N(CH3)2)3* → Ti(N(CH3)2)2* + N(CH3)2*", "rev-vdW-DF2": [0.4, 0.94, 4.4, 6.2, 7.4], "r²SCAN+rVV10": [0.5, 0.96, 4.3, 6.0, 7.3], "optB88-vdW": [0.51, 0.92, 4.6, 6.3, 7.5], "RPBE": [0.48, 0.66, 7.4, 8.6, 9.5], "bonds_at_the_saddle": "Ti–N 3.58 Å", "log10_prefactor": 14.5}, {"step": "Ti(N(CH3)2)2* → Ti(CH3NCH2)(N(CH3)2)* + H*", "rev-vdW-DF2": [0.11, 0.67, 7.0, 8.0, 8.8], "r²SCAN+rVV10": [0.1, 0.73, 6.3, 7.5, 8.3], "optB88-vdW": [0.11, 0.69, 6.7, 7.8, 8.6], "RPBE": [0.21, 0.76, 6.0, 7.2, 8.0], "bonds_at_the_saddle": "C–H 1.65 Å", "log10_prefactor": 13.9}, {"step": "Ti(CH3NCH2)(N(CH3)2)* → Ti(N(CH3)2)* + CH3NCH2*", "rev-vdW-DF2": [1.0, 1.34, -1.3, 1.2, 3.0], "r²SCAN+rVV10": [1.05, 1.42, -2.2, 0.4, 2.3], "optB88-vdW": [1.09, 1.32, -1.2, 1.3, 3.1], "RPBE": [1.13, 1.26, -0.5, 1.9, 3.5], "bonds_at_the_saddle": "Ti–N 3.58 Å", "log10_prefactor": 13.0}, {"step": "cyclo[CCHCHCHCH]* → CHCHCHCHC*", "rev-vdW-DF2": [0.34, 1.72, -4.0, -0.9, 1.2], "r²SCAN+rVV10": [0.31, 1.78, -4.6, -1.4, 0.8], "optB88-vdW": [0.35, 1.73, -4.1, -1.0, 1.2], "RPBE": [0.53, 1.82, -5.0, -1.8, 0.5], "bonds_at_the_saddle": "C–C 2.02 Å", "log10_prefactor": 14.2}, {"step": "CHCHCHCHC* → CHCHCHC* + CH*", "rev-vdW-DF2": [0.0, 1.21, 1.0, 3.2, 4.7], "r²SCAN+rVV10": [-0.05, 1.23, 0.8, 3.0, 4.5], "optB88-vdW": [0.01, 1.23, 0.8, 2.9, 4.5], "RPBE": [0.06, 1.28, 0.2, 2.5, 4.1], "bonds_at_the_saddle": "C–C 2.21 Å", "log10_prefactor": 13.8}, {"step": "Ti(N(CH3)2)* → Ti(CH3NCH2)* + H*", "rev-vdW-DF2": [0.21, 0.72, 5.8, 6.9, 7.6], "r²SCAN+rVV10": [0.34, 0.87, 4.3, 5.6, 6.6], "optB88-vdW": [0.29, 0.84, 4.6, 5.8, 6.8], "RPBE": [0.39, 0.89, 4.0, 5.4, 6.4], "bonds_at_the_saddle": "C–H 1.53 Å", "log10_prefactor": 13.2}, {"step": "Ti(CH3NCH2)* → Ti* + CH3NCH2*", "rev-vdW-DF2": [0.77, 1.25, 0.2, 2.4, 4.0], "r²SCAN+rVV10": [0.71, 1.2, 0.6, 2.8, 4.4], "optB88-vdW": [0.83, 1.24, 0.2, 2.5, 4.1], "RPBE": [0.93, 1.32, -0.6, 1.8, 3.5], "bonds_at_the_saddle": "Ti–N 3.20 Å", "log10_prefactor": 13.4}, {"step": "CHCHCHC* → CHCHC* + CH*", "rev-vdW-DF2": [0.58, 1.67, -3.8, -0.8, 1.3], "r²SCAN+rVV10": [0.54, 1.78, -5.0, -1.8, 0.5], "optB88-vdW": [0.54, 1.62, -3.3, -0.4, 1.7], "RPBE": [0.61, 1.73, -4.4, -1.3, 0.9], "bonds_at_the_saddle": "C–C 2.14 Å", "log10_prefactor": 13.9}, {"step": "N(CH3)2* → CH3NCH2* + H*", "rev-vdW-DF2": [0.1, 0.96, 4.1, 5.6, 6.7], "r²SCAN+rVV10": [0.16, 1.05, 3.1, 4.8, 6.0], "optB88-vdW": [0.2, 1.04, 3.2, 4.9, 6.1], "RPBE": [0.38, 1.08, 2.8, 4.5, 5.8], "bonds_at_the_saddle": "C–H 1.74 Å", "log10_prefactor": 14.1}, {"step": "CH3NCH2* → CH3NCH* + H*", "times": "3", "rev-vdW-DF2": [0.25, 0.74, 6.5, 7.7, 8.5], "r²SCAN+rVV10": [0.25, 0.79, 5.9, 7.2, 8.1], "optB88-vdW": [0.21, 0.77, 6.1, 7.4, 8.2], "RPBE": [0.33, 0.79, 5.9, 7.2, 8.1], "bonds_at_the_saddle": "C–H 1.62 Å", "log10_prefactor": 14.1}, {"step": "CH3NCH* → CH3N* + CH*", "times": "3", "rev-vdW-DF2": [-0.82, 0.83, 5.3, 6.7, 7.8], "r²SCAN+rVV10": [-0.94, 0.84, 5.2, 6.6, 7.7], "optB88-vdW": [-0.85, 0.86, 4.9, 6.4, 7.5], "RPBE": [-0.77, 0.94, 4.1, 5.7, 6.9], "bonds_at_the_saddle": "C–N 1.86 Å", "log10_prefactor": 14.0}, {"step": "CHCHC* → CHC* + CH*", "rev-vdW-DF2": [0.64, 1.4, -0.9, 1.6, 3.3], "r²SCAN+rVV10": [0.58, 1.43, -1.3, 1.3, 3.1], "optB88-vdW": [0.61, 1.38, -0.8, 1.7, 3.4], "RPBE": [0.66, 1.38, -0.8, 1.7, 3.4], "bonds_at_the_saddle": "C–C 2.10 Å", "log10_prefactor": 13.9}, {"step": "CH3N* → CH2N* + H*", "times": "3", "rev-vdW-DF2": [0.53, 0.76, 5.7, 6.9, 7.7], "r²SCAN+rVV10": [0.58, 0.83, 5.0, 6.3, 7.2], "optB88-vdW": [0.56, 0.83, 5.0, 6.3, 7.2], "RPBE": [0.72, 0.91, 4.2, 5.6, 6.7], "bonds_at_the_saddle": "C–H 1.82 Å", "log10_prefactor": 13.6}, {"step": "CH2N* → HCN* + H*", "times": "3", "rev-vdW-DF2": [0.5, 1.3, 0.5, 2.7, 4.2], "r²SCAN+rVV10": [0.51, 1.4, -0.6, 1.8, 3.5], "optB88-vdW": [0.59, 1.4, -0.6, 1.8, 3.4], "RPBE": [0.67, 1.41, -0.7, 1.7, 3.4], "bonds_at_the_saddle": "C–H 1.58 Å", "log10_prefactor": 14.1}, {"step": "HCN* → HCN(g)", "times": "3", "rev-vdW-DF2": [1.82, 1.82, -1.8, 1.5, 3.8], "r²SCAN+rVV10": [1.92, 1.92, -2.9, 0.6, 3.0], "optB88-vdW": [1.73, 1.73, -0.8, 2.3, 4.5], "RPBE": [0.95, 0.95, 7.5, 9.2, 10.4], "log10_prefactor": 17.5}, {"step": "Ti* → Ti(s)", "reaction_energy_eV": {"rev-vdW-DF2": -1.12, "r²SCAN+rVV10": -0.99, "optB88-vdW": -1.12, "RPBE": -1.08}}, {"step": "CHC* → C2* + H*", "times": "7", "rev-vdW-DF2": [0.46, 1.13, 2.4, 4.3, 5.6], "r²SCAN+rVV10": [0.48, 1.2, 1.7, 3.7, 5.1], "optB88-vdW": [0.48, 1.19, 1.8, 3.8, 5.2], "RPBE": [0.57, 1.21, 1.5, 3.5, 5.0], "bonds_at_the_saddle": "C–H 1.52 Å", "log10_prefactor": 14.2}, {"step": "C2* → 2 C*", "times": "3", "note": "Its top isn't a converged saddle, but is held where a learned potential's was.", "rev-vdW-DF2": [0.84, 1.54, -2.5, 0.3, 2.2], "r²SCAN+rVV10": [1.05, 1.76, -4.9, -1.7, 0.6], "optB88-vdW": [0.7, 1.42, -1.2, 1.3, 3.1], "RPBE": [1.04, 1.62, -3.4, -0.4, 1.6], "log10_prefactor": 13.8}, {"step": "CH* + C* → CHC*", "times": "6", "rev-vdW-DF2": [-0.58, 0.5, 8.0, 8.8, 9.5], "r²SCAN+rVV10": [-0.63, 0.67, 6.1, 7.3, 8.2], "optB88-vdW": [-0.47, 0.52, 7.8, 8.7, 9.3], "RPBE": [-0.68, 0.53, 7.6, 8.5, 9.2], "bonds_at_the_saddle": "C–C 2.27 Å", "log10_prefactor": 13.2}, {"step": "2 H* → H2*", "times": "10", "rev-vdW-DF2": [0.11, 0.74, 6.3, 7.6, 8.5], "r²SCAN+rVV10": [0.14, 0.79, 5.8, 7.2, 8.2], "optB88-vdW": [0.07, 0.74, 6.3, 7.6, 8.6], "RPBE": [-0.01, 0.69, 6.8, 8.0, 8.9], "bonds_at_the_saddle": "H–H 1.36 Å", "log10_prefactor": 14.1}, {"step": "H2* → H2(g)", "times": "10", "rev-vdW-DF2": [0.38, 0.38, 11.3, 11.9, 12.2], "r²SCAN+rVV10": [0.42, 0.42, 10.9, 11.5, 12.0], "optB88-vdW": [0.36, 0.36, 11.6, 12.1, 12.4], "RPBE": [0.17, 0.17, 13.0, 13.1, 13.1], "log10_prefactor": 15.2}, {"step": "5 TiSi(s) → Ti5Si4(s) + Si*", "times": "4/5", "reaction_energy_eV": {"rev-vdW-DF2": 0.77, "r²SCAN+rVV10": 0.93, "optB88-vdW": 0.72, "RPBE": 0.78}}, {"step": "5/4 Ti(s) + Si* → 1/4 Ti5Si4(s)", "times": "4/5", "reaction_energy_eV": {"rev-vdW-DF2": -2.01, "r²SCAN+rVV10": -2.22, "optB88-vdW": -1.98, "RPBE": -2.0}}]}, {"dose": "SiHCl3", "sum": "Ti5Si4(s) + 2 SiHCl3(g) → 5 TiSi(s) + SiCl4(g) + 2 HCl(g)", "steps": [{"step": "SiHCl3(g) → SiHCl3*", "times": "2", "rev-vdW-DF2": [-1.45, 0.0, 4.8, 4.8, 4.8], "r²SCAN+rVV10": [-1.39, 0.0, 4.8, 4.8, 4.8], "optB88-vdW": [-1.4, 0.0, 4.8, 4.8, 4.8], "RPBE": [-0.21, 0.0, 2.9, 2.7, 2.5]}, {"step": "SiHCl3* → SiCl3* + H*", "times": "2", "rev-vdW-DF2": [-0.38, 0.02, 12.9, 12.9, 12.9], "r²SCAN+rVV10": [-0.33, 0.03, 12.9, 12.9, 12.9], "optB88-vdW": [-0.41, 0.02, 12.9, 12.9, 12.9], "RPBE": [-0.35, 0.03, 12.8, 12.8, 12.8], "bonds_at_the_saddle": "Si–H 1.83 Å", "log10_prefactor": 13.1}, {"step": "SiCl3* → SiCl2* + Cl*", "rev-vdW-DF2": [-0.13, 0.12, 11.6, 11.8, 12.0], "r²SCAN+rVV10": [-0.04, 0.17, 11.1, 11.4, 11.6], "optB88-vdW": [-0.14, 0.1, 11.8, 12.0, 12.1], "RPBE": [-0.04, 0.12, 11.6, 11.8, 12.0], "bonds_at_the_saddle": "Si–Cl 2.85 Å", "log10_prefactor": 12.9}, {"step": "SiCl2* → SiCl* + Cl*", "rev-vdW-DF2": [0.0, 0.14, 11.4, 11.7, 11.8], "r²SCAN+rVV10": [0.02, 0.24, 10.4, 10.8, 11.1], "optB88-vdW": [-0.06, 0.11, 11.8, 12.0, 12.1], "RPBE": [-0.08, 0.17, 11.1, 11.4, 11.6], "bonds_at_the_saddle": "Cl–Si 2.88 Å", "log10_prefactor": 12.9}, {"step": "SiCl* → Cl* + Si*", "rev-vdW-DF2": [-0.25, 0.12, 11.6, 11.8, 12.0], "r²SCAN+rVV10": [-0.33, 0.16, 11.2, 11.5, 11.7], "optB88-vdW": [-0.25, 0.14, 11.4, 11.7, 11.8], "RPBE": [-0.32, 0.16, 11.2, 11.5, 11.7], "bonds_at_the_saddle": "Si–Cl 2.63 Å", "log10_prefactor": 12.9}, {"step": "SiCl3* + Cl* → SiCl4*", "rev-vdW-DF2": [1.75, 2.09, -10.0, -6.1, -3.4], "r²SCAN+rVV10": [1.56, 1.98, -8.8, -5.1, -2.5], "optB88-vdW": [1.73, 2.08, -9.9, -6.0, -3.3], "RPBE": [1.22, 1.74, -6.2, -3.0, -0.7], "bonds_at_the_saddle": "Cl–Si 2.11 Å", "log10_prefactor": 12.3}, {"step": "SiCl4* → SiCl4(g)", "rev-vdW-DF2": [0.57, 0.57, 10.4, 11.2, 11.8], "r²SCAN+rVV10": [0.58, 0.58, 10.2, 11.1, 11.7], "optB88-vdW": [0.66, 0.66, 9.4, 10.4, 11.1], "RPBE": [-0.23, 0.0, 13.0, 13.1, 13.1], "log10_prefactor": 16.2}, {"step": "Ti5Si4(s) + Si* → 5 TiSi(s)", "reaction_energy_eV": {"rev-vdW-DF2": -0.77, "r²SCAN+rVV10": -0.93, "optB88-vdW": -0.72, "RPBE": -0.78}}, {"step": "Cl* + H* → HCl*", "times": "2", "rev-vdW-DF2": [1.24, 1.25, 0.2, 2.6, 4.3], "r²SCAN+rVV10": [1.26, 1.26, 0.0, 2.5, 4.2], "optB88-vdW": [1.28, 1.29, -0.3, 2.2, 4.0], "RPBE": [1.12, 1.13, 1.5, 3.7, 5.2], "bonds_at_the_saddle": "Cl–H 1.31 Å", "log10_prefactor": 13.6}, {"step": "HCl* → HCl(g)", "times": "2", "rev-vdW-DF2": [0.47, 0.47, 9.9, 10.6, 11.1], "r²SCAN+rVV10": [0.51, 0.51, 9.5, 10.3, 10.8], "optB88-vdW": [0.49, 0.49, 9.7, 10.5, 11.0], "RPBE": [0.07, 0.07, 13.0, 13.1, 13.1], "log10_prefactor": 14.8}]}, {"dose": "H2", "sum": "8 H2(g) + 4 C2* → 4 C2H4(g)", "steps": [{"step": "H2(g) → H2*", "times": "8", "rev-vdW-DF2": [-0.38, 0.0, 5.8, 5.7, 5.7], "r²SCAN+rVV10": [-0.42, 0.0, 5.8, 5.7, 5.7], "optB88-vdW": [-0.36, 0.0, 5.8, 5.7, 5.7], "RPBE": [-0.17, 0.0, 5.1, 5.0, 5.0]}, {"step": "H2* → 2 H*", "times": "8", "rev-vdW-DF2": [-0.11, 0.64, 7.4, 8.4, 9.1], "r²SCAN+rVV10": [-0.14, 0.65, 7.3, 8.3, 9.0], "optB88-vdW": [-0.07, 0.67, 7.1, 8.1, 8.8], "RPBE": [0.01, 0.71, 6.7, 7.8, 8.6], "bonds_at_the_saddle": "H–H 1.36 Å", "log10_prefactor": 14.0}, {"step": "C2* + H* → CHC*", "times": "4", "rev-vdW-DF2": [-0.46, 0.67, 6.3, 7.5, 8.4], "r²SCAN+rVV10": [-0.48, 0.72, 5.8, 7.1, 8.0], "optB88-vdW": [-0.48, 0.71, 5.9, 7.2, 8.1], "RPBE": [-0.57, 0.64, 6.6, 7.7, 8.6], "bonds_at_the_saddle": "C–H 1.52 Å", "log10_prefactor": 13.4}, {"step": "CHC* + H* → CH2C*", "times": "4", "rev-vdW-DF2": [-0.31, 0.71, 5.9, 7.3, 8.2], "r²SCAN+rVV10": [-0.31, 0.75, 5.5, 6.9, 7.9], "optB88-vdW": [-0.38, 0.73, 5.8, 7.1, 8.1], "RPBE": [-0.53, 0.65, 6.6, 7.9, 8.7], "bonds_at_the_saddle": "C–H 1.56 Å", "log10_prefactor": 13.5}, {"step": "CH2C* + H* → CH2CH*", "times": "4", "rev-vdW-DF2": [-0.3, 0.55, 7.5, 8.6, 9.3], "r²SCAN+rVV10": [-0.34, 0.6, 7.0, 8.1, 8.9], "optB88-vdW": [-0.31, 0.57, 7.3, 8.4, 9.1], "RPBE": [-0.37, 0.52, 7.9, 8.8, 9.5], "bonds_at_the_saddle": "C–H 1.73 Å", "log10_prefactor": 13.4}, {"step": "CH2CH* + H* → C2H4*", "times": "4", "rev-vdW-DF2": [0.16, 0.96, 2.6, 4.5, 5.8], "r²SCAN+rVV10": [0.15, 1.01, 2.2, 4.1, 5.5], "optB88-vdW": [0.14, 0.97, 2.6, 4.4, 5.7], "RPBE": [0.02, 0.85, 3.9, 5.5, 6.7], "bonds_at_the_saddle": "C–H 1.48 Å", "log10_prefactor": 13.0}, {"step": "C2H4* → C2H4(g)", "times": "4", "rev-vdW-DF2": [0.77, 0.77, 8.7, 10.0, 11.0], "r²SCAN+rVV10": [0.85, 0.85, 7.8, 9.3, 10.4], "optB88-vdW": [0.72, 0.72, 9.2, 10.5, 11.4], "RPBE": [0.0, 0.0, 13.0, 13.1, 13.1], "log10_prefactor": 16.8}]}]}, "competing_reactions": {"fastest_steps_of_each_reactant_and_ligand": {"Ti(N(CH3)2)3(Cp)*": [{"step": "Ti(N(CH3)2)3(Cp)* → Ti(cyclo[CCHCHCHCH])(N(CH3)2)3* + H*", "values": "as above"}, {"step": "Ti(N(CH3)2)3(Cp)* → Ti(N(CH3)2)3Cp(g)", "rev-vdW-DF2": [1.19, 1.19, 7.4, 9.5, 10.9], "r²SCAN+rVV10": [1.27, 1.27, 6.5, 8.7, 10.3], "optB88-vdW": [1.34, 1.34, 5.8, 8.1, 9.8], "RPBE": [-0.47, 0.0, 13.0, 13.1, 13.1], "log10_prefactor": 19.9}, {"step": "Ti(N(CH3)2)3(Cp)* → Ti(N(CH3)2)3* + (Cp)*", "rev-vdW-DF2": [-1.64, 0.66, 5.4, 6.6, 7.5], "r²SCAN+rVV10": [-1.59, 0.75, 4.5, 5.9, 6.9], "optB88-vdW": [-1.54, 0.66, 5.4, 6.6, 7.5], "RPBE": [-0.86, 1.24, -0.8, 1.6, 3.2], "bonds_at_the_saddle": "Ti–C 2.48 Å", "log10_prefactor": 12.4}], "SiHCl3*": [{"step": "SiHCl3* → SiCl3* + H*", "values": "as above"}, {"step": "SiHCl3* → SiHCl2* + Cl*", "rev-vdW-DF2": [-0.63, 0.2, 10.3, 10.7, 11.0], "r²SCAN+rVV10": [-0.57, 0.29, 9.4, 10.0, 10.4], "optB88-vdW": [-0.73, 0.16, 10.8, 11.1, 11.3], "RPBE": [-0.63, 0.2, 10.3, 10.7, 11.0], "bonds_at_the_saddle": "Si–Cl 2.98 Å", "log10_prefactor": 12.5}, {"step": "SiHCl3* → SiHCl3(g)", "rev-vdW-DF2": [1.45, 1.45, 1.7, 4.3, 6.1], "r²SCAN+rVV10": [1.39, 1.39, 2.4, 4.8, 6.5], "optB88-vdW": [1.4, 1.4, 2.3, 4.8, 6.5], "RPBE": [0.21, 0.21, 13.0, 13.1, 13.1], "log10_prefactor": 17.1}], "H2*": [{"step": "H2* → H2(g)", "values": "as above"}, {"step": "H2* → 2 H*", "values": "as above"}], "N(CH3)2*": [{"step": "N(CH3)2* → CH3NCH2* + H*", "values": "as above"}], "(Cp)*": [{"step": "(Cp)* → cyclo[CCHCHCHCH]* + H*", "rev-vdW-DF2": [-0.05, 1.41, -0.4, 1.9, 3.5], "r²SCAN+rVV10": [-0.07, 1.51, -1.5, 1.0, 2.7], "optB88-vdW": [0.05, 1.56, -2.0, 0.5, 2.4], "RPBE": [0.29, 1.73, -3.8, -0.9, 1.1], "bonds_at_the_saddle": "C–H 1.61 Å", "log10_prefactor": 14.3}]}, "the_precursor_alone": {"about": "One dose and purge of the precursor on the clean face at 400 °C, in rev-vdW-DF2's simulation.", "gases_given_off_less_taken_up_per_nm2": {"H2(g)": 6.8, "Ti(N(CH3)2)3Cp(g)": -0.64, "HCN(g)": 0.076, "CH3NCH2(g)": 0.024, "HN(CH3)2(g)": 0.015}, "left_on_each_nm2": {"C2*": 2.9, "N*": 1.8, "CHCHCHC*": 0.2, "Si*": 0.14, "CHCHC*": 0.13}, "one_of_its_routes": "4 TiSi(s) + Ti(N(CH3)2)3Cp(g) → Ti5Si4(s) + CHCHCHC* + 10 H2(g) + 7/2 C2* + 3 N*", "steps": [{"step": "Ti(N(CH3)2)3Cp(g) → Ti(N(CH3)2)3(Cp)*", "values": "as above"}, {"step": "Ti(N(CH3)2)3(Cp)* → Ti(cyclo[CCHCHCHCH])(N(CH3)2)3* + H*", "values": "as above"}, {"step": "Ti(cyclo[CCHCHCHCH])(N(CH3)2)3* → Ti(N(CH3)2)3* + cyclo[CCHCHCHCH]*", "values": "as above"}, {"step": "Ti(N(CH3)2)3* → Ti(N(CH3)2)2* + N(CH3)2*", "values": "as above"}, {"step": "Ti(N(CH3)2)2* → Ti(CH3NCH2)(N(CH3)2)* + H*", "values": "as above"}, {"step": "Ti(CH3NCH2)(N(CH3)2)* → Ti(N(CH3)2)* + CH3NCH2*", "values": "as above"}, {"step": "cyclo[CCHCHCHCH]* → CHCHCHCHC*", "values": "as above"}, {"step": "CHCHCHCHC* → CHCHCHC* + CH*", "values": "as above"}, {"step": "Ti(N(CH3)2)* → Ti(CH3NCH2)* + H*", "values": "as above"}, {"step": "Ti(CH3NCH2)* → Ti* + CH3NCH2*", "values": "as above"}, {"step": "N(CH3)2* → CH3NCH2* + H*", "values": "as above"}, {"step": "CH3NCH2* → CH3NCH* + H*", "times": "3", "values": "as above"}, {"step": "CH3NCH* → CH3N* + CH*", "times": "3", "values": "as above"}, {"step": "CH3N* → CH2N* + H*", "times": "3", "values": "as above"}, {"step": "CH2N* → HCN* + H*", "times": "3", "values": "as above"}, {"step": "HCN* → CH* + N*", "times": "3", "rev-vdW-DF2": [-0.57, 0.91, 4.1, 5.7, 6.8], "r²SCAN+rVV10": [-0.67, 0.95, 3.6, 5.3, 6.5], "optB88-vdW": [-0.67, 0.87, 4.4, 6.0, 7.0], "RPBE": [-0.58, 0.9, 4.1, 5.7, 6.9], "bonds_at_the_saddle": "C–N 1.95 Å", "log10_prefactor": 13.6}, {"step": "Ti* → Ti(s)", "values": "as above"}, {"step": "2 H* → H2*", "times": "10", "values": "as above"}, {"step": "H2* → H2(g)", "times": "10", "values": "as above"}, {"step": "5 TiSi(s) → Ti5Si4(s) + Si*", "times": "4/5", "values": "as above"}, {"step": "1/2 Ti(s) + Si* → 1/2 TiSi2(s)", "times": "2", "reaction_energy_eV": {"rev-vdW-DF2": -1.04, "r²SCAN+rVV10": -1.15, "optB88-vdW": -0.98, "RPBE": -1.05}}, {"step": "5/6 TiSi2(s) → 1/6 Ti5Si4(s) + Si*", "times": "6/5", "reaction_energy_eV": {"rev-vdW-DF2": 0.4, "r²SCAN+rVV10": 0.43, "optB88-vdW": 0.32, "RPBE": 0.41}}, {"step": "CHC* → C2* + H*", "times": "7", "values": "as above"}, {"step": "C2* → 2 C*", "times": "7/2", "values": "as above"}, {"step": "CH* + C* → CHC*", "times": "7", "values": "as above"}]}, "by_thermodynamics": {"about": "Each reactant's most favourable overall reaction by itself or with the film, whatever its rate, among the calculated solids and this network's gases, by rev-vdW-DF2's free energy at 300 °C.", "Ti(N(CH3)2)3Cp": {"reaction": "26 TiSi(s) + Ti(N(CH3)2)3Cp(g) → 13 TiSi2(s) + 11 TiC(s) + 3 TiN(s) + 23/2 H2(g)", "electronic energy, and free energy at 200, 300 and 400 °C with each gas at 1 bar, in eV": {"rev-vdW-DF2": [-9.34, -17.86, -19.06, -20.28], "r²SCAN+rVV10": [-8.44, -16.96, -18.16, -19.38], "optB88-vdW": [-9.02, -17.53, -18.74, -19.95], "RPBE": [-3.68, -12.2, -13.4, -14.62]}, "agreement": "The functionals agree on the sign at 300 °C, where they differ by up to 5.66 eV, or 33% of its mean size."}, "SiHCl3": {"reaction": "5/2 TiSi(s) + SiHCl3(g) → 7/4 TiSi2(s) + 3/4 TiCl4(g) + 1/2 H2(g)", "electronic energy, and free energy at 200, 300 and 400 °C with each gas at 1 bar, in eV": {"rev-vdW-DF2": [-0.43, -0.62, -0.66, -0.69], "r²SCAN+rVV10": [-0.23, -0.43, -0.46, -0.5], "optB88-vdW": [-0.29, -0.48, -0.52, -0.55], "RPBE": [-0.38, -0.57, -0.61, -0.64]}, "agreement": "The functionals agree on the sign at 300 °C, where they differ by up to 0.20 eV, or 36% of its mean size."}, "H2": "none"}, "decomposition_in_the_gas": {"method": "Single points in Gaussian bases in our DFT code, on PBE0-D3(BJ) structures, for the single steps that a search with the learned potential OrbMol-v2 found likeliest. Saddles have transition-state theory's rates, and bonds that break without one a ceiling, from rejoining at every collision. The rates are for 10 Pa of the vapour in 100 Pa of N2, and are forward ones alone, so less is lost where the products rejoin. Surfaces, chains and routes of several steps aren't counted, and can be far faster. Against 5 measured rates of silanes' and aluminium alkyls' eliminations at high pressure, the rates were off by a mean factor of 18.1 in ωB97M-V, 19.8 in PBE0-D3(BJ) and 86.0 in r²SCAN-D4. As free-energy barriers, in ωB97M-V, 8 differences between them of over 0.2 eV (0.68 on average) were 29% off, and 100% had the right sign. So ωB97M-V missed our pass mark (tenfold, with differences under 50% off and 85% right in sign). No transition metal's rate was checked, nor the slowing at low pressure. These rates aren't in the simulation.", "Ti(N(CH3)2)3Cp": {"fastest_at_400_°C": "Ti(N(CH3)2)3Cp → Ti(CH3NCH2)(N(CH3)2)Cp + HN(CH3)2", "log10 of the calculated channels' forward rate per second at 200, 300 and 400 °C": {"ωB97M-V": [-1.6, 0.9, 2.6], "PBE0-D3(BJ)": [-0.1, 2.1, 3.7], "r²SCAN-D4": [-0.2, 2.0, 3.6], "ωB97M(2)": [-1.1, 1.2, 2.9], "CCSD(T)": [-1.4, 1.0, 2.8]}}, "SiHCl3": {"fastest_at_400_°C": "SiHCl3 → SiCl2 + HCl", "log10 of the calculated channels' forward rate per second at 200, 300 and 400 °C": {"ωB97M-V": [-18.0, -12.5, -8.6], "PBE0-D3(BJ)": [-16.2, -11.0, -7.4], "r²SCAN-D4": [-15.6, -10.5, -7.0], "ωB97M(2)": [-18.8, -13.1, -9.2], "CCSD(T)": [-18.4, -12.8, -8.9]}}, "H2": {"fastest_at_400_°C": "H2 → 2 H", "log10 of a ceiling on the calculated channels' forward rate per second at 200, 300 and 400 °C": {"ωB97M-V": [-39.8, -31.6, -25.8], "PBE0-D3(BJ)": [-38.0, -30.1, -24.5], "r²SCAN-D4": [-39.4, -31.3, -25.6], "ωB97M(2)": [-39.8, -31.6, -25.8], "CCSD(T)": [-40.2, -31.9, -26.1]}}}}, "simulated_growth": {"about": "Simulated every 25 °C. Growth is the metal's atoms a nm² in the last cycle, and counts from 0.15. It's unlimited, as in chemical vapour deposition, if it's over 30 or if a dose of the precursor by itself still deposits over a quarter as much after 200 to 1,900 s of it, on the shared steps, which lack any traps or routes that this cycle's add. That deposit may then still be changing, by tenfold or more. What one reactant deposits otherwise is named at about that share, and etching is a net loss of the metal. Such rates assume an endless supply of gas. Self-limited growth needn't be saturated, since the cycle may clear the residues that stop a reactant by itself. A window is where growth is self-limited, the metal's share of the deposit is within 9 at.% of the film's, the precursor doesn't go on depositing with its residues, and no foreign solid is named. One is named only if it's favoured at the end of every dose (in unlimited growth, of the precursor's), among the elements and the incomplete set of compounds, nearly all binary, that were calculated. The face also has to hold over one atom a nm² of each of its foreign elements, even if only in whole ligands, so a solid may be favoured within a window too. Of several, the one that gains most for each of its atoms is named, though another may be more stable. All four functionals put every checked deposition from a halide, a carbonyl or RuO4 too far uphill, by about half of its enthalpy's mean size, so a lack of growth, or etching, may be false even where they agree.", "doubt": "The precursor's carbon has no sink in the model's main runs, so any that stays shuts the face, and limits the growth by assumption. A lack of deposition by the precursor alone, or a window's upper end, is therefore no sign that it's stable. In the other limit, if its carbon can also become graphite with no barrier, which may be too easy, the precursor alone first goes on depositing at 400 °C in rev-vdW-DF2. Only bare C atoms and chains become graphite, so any other fragments can jam the face, and delay that by over 100 K. Up to 400 °C the film is etched as TiCl4 in only some functionals (300 to 400 °C in rev-vdW-DF2; 275 to 400 °C in optB88-vdW; 350 to 400 °C in RPBE), so that may be their error.", "rev-vdW-DF2": {"outcomes": {"50 to 150 °C": "no growth of TiSi, with solid TiN favoured", "175 to 200 °C": "no growth of TiSi, with solid TiC favoured", "225 to 275 °C": "no growth of TiSi, with solid TiN favoured", "300 to 400 °C": "etching, with solid TiN favoured", "425 °C": "etching, with solid TiN favoured; a dose converts or removes nearly all of the main solid within reach, so the amounts may depend on that assumed depth", "450 to 475 °C": "etching, with solid C favoured; a dose converts or removes nearly all of the main solid within reach, so the amounts may depend on that assumed depth", "500 to 650 °C": "etching; a dose converts or removes nearly all of the main solid within reach, so the amounts may depend on that assumed depth"}, "°C": [100, 150, 200, 250, 300, 350, 400], "Ti in a cycle": [0, 0, 0, 0, -0.18, -0.76, -2.4], "Si in a cycle": [0, 0.0051, 0, 0, -0.18, -0.76, -2.4], "Ti from the precursor alone, with no sink for its carbon": [0, 0, 0.0082, 0, 0, 0, 0], "Ti from the precursor alone, if its residues can form solids, and its carbon graphite, with no barrier": [0, 0, 0.012, 0.024, 0.072, 0.084, 0.17], "C left in broken ligands by its first dose": [7.8, 9.0, 8.7, 9.1, 7.9, 7.9, 6.9], "at_275_°C_where_the_cycles_give_no_growth": {"left_on_each_nm2": {"Cl*": 3.3, "N*": 2.2, "CHCHCHC*": 1.8, "C2*": 0.063}}}, "r²SCAN+rVV10": {"outcomes": {"50 to 450 °C": "no growth of TiSi, with solid TiN favoured", "475 to 525 °C": "etching, with solid TiN favoured", "550 to 650 °C": "etching; a dose converts or removes nearly all of the main solid within reach, so the amounts may depend on that assumed depth"}, "°C": [100, 150, 200, 250, 300, 350, 400], "Ti in a cycle": [0, 0, 0, 0, 0.0069, 0.0058, 0.016], "Si in a cycle": [0, 0, 0, 0, 0.0069, 0.0058, 0.016], "Ti from the precursor alone, with no sink for its carbon": [0, 0, 0.015, 0, 0, 0, 0], "Ti from the precursor alone, if its residues can form solids, and its carbon graphite, with no barrier": [0, 0, 0.015, 0.0086, 0.024, 0.023, 0.019], "C left in broken ligands by its first dose": [6.7, 7.0, 8.7, 7.8, 8.0, 7.8, 7.2], "at_400_°C_where_the_cycles_give_no_growth": {"left_on_each_nm2": {"N*": 4.9, "Si*": 0.25, "Cl*": 0.12}, "most_limiting_step": "Ti(N(CH3)2)3(Cp)* → Ti(cyclo[CCHCHCHCH])(N(CH3)2)3* + H*, in the dose and purge of Ti(N(CH3)2)3Cp. Its barrier on the bare face is 0.65 eV. Made ten times faster both ways, it raises the growth a few cycles later from 0.016 to 0.087, the most of 45 tried that pile up no residue. Over the last 20 of 200 more cycles the mean growth is 0.091 with that haste, and 0.016 without."}}, "optB88-vdW": {"outcomes": {"50 °C": "no growth of TiSi, with solid TiC favoured", "75 to 150 °C": "no growth of TiSi, with solid TiN favoured", "175 to 200 °C": "no growth of TiSi, with solid TiC favoured", "225 to 250 °C": "no growth of TiSi, with solid TiN favoured", "275 to 350 °C": "etching, with solid TiN favoured", "375 °C": "etching, with solid TiN favoured; a dose converts or removes nearly all of the main solid within reach, so the amounts may depend on that assumed depth", "400 to 450 °C": "etching, with solid C favoured; a dose converts or removes nearly all of the main solid within reach, so the amounts may depend on that assumed depth", "475 to 650 °C": "etching; a dose converts or removes nearly all of the main solid within reach, so the amounts may depend on that assumed depth"}, "°C": [100, 150, 200, 250, 300, 350, 400], "Ti in a cycle": [0, 0, 0, -0.017, -0.79, -2.2, -7.5], "Si in a cycle": [-0.0096, 0, 0, -0.017, -0.79, -2.2, -7.5], "Ti from the precursor alone, with no sink for its carbon": [0, 0, 0.028, 0, 0, 0, 0], "Ti from the precursor alone, if its residues can form solids, and its carbon graphite, with no barrier": [0, 0, 0.029, 0.019, 0.58, 0.49, 0.94], "still_changing_in_the_last_cycle": "100 to 125 and 175 °C", "where_the_film_loses_almost_only_Si,_which_can't_last": "75 °C", "where_the_layer_swings_from_cycle_to_cycle_so_that_the_last_ones'_mean_is_given": "350 to 375 °C", "C left in broken ligands by its first dose": [7.9, 8.8, 8.8, 8.9, 9.4, 9.0, 7.4], "at_250_°C_where_the_cycles_give_no_growth": {"left_on_each_nm2": {"Cl*": 4.1, "CHCHCHC*": 3.6, "N*": 1.3, "CHCHC*": 0.15}}}, "RPBE": {"outcomes": {"50 to 325 °C": "no growth of TiSi", "350 to 400 °C": "etching", "425 to 650 °C": "etching; a dose converts or removes nearly all of the main solid within reach, so the amounts may depend on that assumed depth"}, "°C": [100, 150, 200, 250, 300, 350, 400], "Ti in a cycle": [0, 0, 0, 0, -0.047, -0.33, -1.9], "Si in a cycle": [0, 0, 0, 0, -0.047, -0.33, -1.9], "Ti from the precursor alone, with no sink for its carbon": [0, 0, 0, 0, 0, 0, 0], "Ti from the precursor alone, if its residues can form solids, and its carbon graphite, with no barrier": [0, 0, 0, 0, 0, 0, 0], "C left in broken ligands by its first dose": [0, 0, 0, 0, 0, 0, 0], "at_325_°C_where_the_cycles_give_no_growth": {"left_on_each_nm2": {}}}, "rev-vdW-DF2, if every adsorbate crowds every other": {"50 to 125 °C": "no growth of TiSi, with solid TiCl3 favoured", "150 °C": "no growth of TiSi, with solid TiC favoured", "175 °C": "no growth of TiSi, with solid TiN favoured", "200 to 250 °C": "no growth of TiSi, with solid TiC favoured", "275 to 375 °C": "no growth of TiSi, with solid TiN favoured", "400 to 450 °C": "etching, with solid TiN favoured", "475 to 500 °C": "etching, with solid TiN favoured; a dose converts or removes nearly all of the main solid within reach, so the amounts may depend on that assumed depth", "525 to 650 °C": "etching; a dose converts or removes nearly all of the main solid within reach, so the amounts may depend on that assumed depth"}, "rev-vdW-DF2, if a metal atom can join or leave the film with one halogen, as at a kink": {"50 to 150 °C": "no growth of TiSi, with solid TiN favoured", "175 °C": "no growth of TiSi, with solid TiC favoured", "200 °C": "etching, with solid TiC favoured", "225 to 250 °C": "etching, with solid TiN favoured", "275 to 325 °C": "etching, with solid C favoured; a dose converts or removes nearly all of the main solid within reach, so the amounts may depend on that assumed depth", "350 to 375 °C": "etching, with solid TiN favoured; a dose converts or removes nearly all of the main solid within reach, so the amounts may depend on that assumed depth", "400 to 425 °C": "etching; a dose converts or removes nearly all of the main solid within reach, so the amounts may depend on that assumed depth", "450 to 475 °C": "etching, with solid C favoured; a dose converts or removes nearly all of the main solid within reach, so the amounts may depend on that assumed depth", "500 to 650 °C": "etching; a dose converts or removes nearly all of the main solid within reach, so the amounts may depend on that assumed depth"}}, "one_simulated_cycle": {"about": "Cycle 100 of rev-vdW-DF2's simulation at 400 °C, on each nm². Only the largest amounts are given.", "doses": [{"dose": "Ti(N(CH3)2)3Cp", "gases_given_off_less_taken_up": {"H2(g)": 0.4, "Ti(N(CH3)2)3Cp(g)": -0.039, "HCN(g)": 0.03, "CH3NCH2(g)": 0.013}, "left_after_its_purge": {"N*": 4.0, "C2*": 0.26, "Cl*": 0.11, "Si*": 0.097}, "change_in_solids": {"TiSi(s)": -0.6, "Ti5Si4(s)": 0.13}}, {"dose": "SiHCl3", "gases_given_off_less_taken_up": {"SiHCl3(g)": -930, "SiCl2(g)": 930, "HCl(g)": 900, "H2(g)": 13, "SiCl4(g)": 4.6, "TiCl4(g)": 2.4, "SiH2Cl2(g)": 0.17}, "left_after_its_purge": {"N*": 3.9, "Cl*": 2.8, "C2*": 0.24}, "change_in_solids": {"TiSi(s)": -1.7, "Ti5Si4(s)": -0.15}}, {"dose": "H2", "gases_given_off_less_taken_up": {"HCl(g)": 2.7, "H2(g)": -1.9, "CH4(g)": 0.22, "C2H4(g)": 0.036, "HCN(g)": 0.03}, "left_after_its_purge": {"N*": 3.9, "Cl*": 0.099, "C2*": 0.074}, "change_in_solids": {"TiSi(s)": -0.074}}]}, "simulated_window_up_to_400_°C": {"rev-vdW-DF2": "none", "r²SCAN+rVV10": "none", "optB88-vdW": "none", "RPBE": "none", "agreement": "No functional has one.", "rev-vdW-DF2, if every adsorbate crowds every other": "none", "rev-vdW-DF2, if a metal atom can join or leave the film with one halogen, as at a kink": "none"}}